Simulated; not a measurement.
{"material": "amorphous SiO₂/largely crystalline HfO₂ with an oxide layer of 50% Be and 50% Mg", "family": "dipole layers between amorphous silica and largely crystalline hafnia", "design": {"dopant": "Mg", "codopant": "Be", "share": 50}, "added_cations_1e14_per_cm2": {"Be": 3.63, "Mg": 3.63}, "method": "Learned potentials made this structure. NEP89 quenched the two films, and PET-MAD relaxed them, and then, with every mass set to 25 u, melted the middle of the stack at 5000 K, held it at 3200 K for 4.5 ps, cooled it to 1400 K in 9 ps and then to 100 K, and relaxed it. r²SCAN at 500 eV (PAW, Γ point, dipole correction) then relaxed it for up to 12 steps, towards 0.12 eV/Å. Atoms tagged 0 stayed where the potentials put them, and those tagged 2 moved as one body. The undoped stacks' and crystalline oxides' values were calculated beforehand in the DFT code, with the same PAW files. A threshold shift is the vacuum step of a blank, which is the same stack with a layer of HfO₂, less this stack's.", "check_against_measurements": "This method missed its check: for six elements, differences between mean shifts were 0.32 V off, where 0.25 was allowed and predicting no change gives 0.44. That supports a large change's direction, and not its size. The other quantities are unchecked. No measured shift was compared for Be.", "limits": "There is no silicon channel, gate metal or fixed charge, and the layer was put at the interface by hand. The potentials have no explicit long-range electrostatics. PET-MAD's energies favour large dipoles more than r²SCAN's do, so it probably exaggerates differences between layers. The slab's free faces can set its gap. The melt's height is fixed by an assumed volume for each oxide, which the added thickness mostly repeats.", "note": "This is one small glass. Its step scatters from glass to glass by 0.6 to 1.2 V, depending on the layer, so only the mean of many is a prediction. A state's shares are as the DFT code divides it among the atoms, and another division would give other shares.", "zero_of_the_shifts": "The blank only adds HfO₂ to HfO₂, which should shift nothing, yet its vacuum step lies 0.26 ± 0.05 V from that of the stack with no layer, for an unknown cause. So the zero of these shifts is unsure by about that much, and those from the blank were mostly more negative than the measured ones. This layer's mean shift is negative from the blank and positive from the stack with no layer, so the calculation doesn't show which way it moves a threshold.", "threshold_shift_of_all_cells_V": {"mean": -0.134, "standard_error": 0.073, "cells": 125, "mean_from_the_stack_with_no_layer": 0.137}, "r2SCAN": {"vacuum_step_hafnia_less_silica_eV": -1.502, "slab_gap_eV": 4.274, "highest_filled_state_shares": {"O": 0.95, "Si": 0.01, "Hf": 0.03, "Mg": 0.01, "Be": 0.01}, "lowest_empty_state_shares": {"O": 0.42, "Si": 0.0, "Hf": 0.58, "Mg": 0.0, "Be": 0.0}, "threshold_shift_V": -0.083, "largest_force_left_eV_per_angstrom": 0.045, "dopants": {"Be": {"effective_coordination_number": 3.13, "oxygen_bond_angstrom": 1.551, "share_of_its_oxygens_on_Si": 0.31, "share_of_its_oxygens_on_Hf": 0.77}, "Mg": {"effective_coordination_number": 3.99, "oxygen_bond_angstrom": 2.024, "share_of_its_oxygens_on_Si": 0.25, "share_of_its_oxygens_on_Hf": 0.88}}, "Si_O_Si_bridges": 42, "oxygens_on_one_Si": 12, "O_O_bonds": 0}, "structure_from_the_learned_potentials": {"cell_angstrom": [10.5, 10.5, 28.0], "elements": "O O Si O O O O Si O O O Si O O O Si O Si Si O O O O O O O Si O Si Si O O O Si O O Si O Si O Si O O O O Si O O Si O Si O O O O Si O O Si O O Si Si O O Si Si O Si Si O O O Hf O Hf O Hf Hf Hf Hf Hf O O O O O Hf O O O O O O O Hf O Hf O Hf O Hf O O Hf O Hf O Hf O O O Hf O O O O Hf O O O O O Hf O Hf Hf O O O Hf O Hf O O O O Hf O Hf O O O O O O O O Mg Mg Be Be O O Mg O Be O Mg Be", "tags": "0111011001111001111101001101100101010000011001100000110001111011000011011112221212222212111212112221222111221211112221221212112112111111222221211111111111111111", "positions_angstrom": [[8.967, 6.445, 8.333], [7.947, 10.082, 10.358], [1.22, 3.601, 12.082], [4.98, 6.848, 9.849], [9.405, 0.626, 8.219], [8.6, 5.85, 12.645], [9.083, 4.888, 10.388], [9.169, 3.607, 6.464], [5.308, 5.463, 5.505], [4.204, 5.476, 11.954], [6.782, 8.404, 14.536], [7.902, 5.72, 11.174], [3.839, 8.177, 11.821], [7.286, 8.563, 8.097], [1.901, 3.538, 7.746], [9.842, 1.166, 12.304], [6.379, 1.467, 10.86], [2.035, 4.338, 9.154], [9.397, 10.306, 9.636], [2.759, 9.529, 9.832], [4.008, 9.13, 7.586], [3.618, 4.718, 9.257], [6.119, 5.39, 7.938], [0.86, 5.498, 9.006], [4.102, 0.416, 11.577], [8.244, 1.225, 12.455], [3.455, 10.267, 8.581], [6.603, 4.714, 11.203], [3.205, 9.588, 11.377], [6.698, 5.622, 6.386], [3.082, 10.198, 5.424], [10.261, 0.469, 10.858], [2.336, 0.606, 7.757], [7.219, 0.328, 11.592], [7.866, 4.524, 6.039], [0.75, 5.129, 12.374], [9.377, 0.523, 6.592], [7.292, 7.122, 6.03], [1.704, 3.716, 6.143], [3.676, 7.601, 5.29], [1.979, 0.696, 6.162], [1.999, 9.878, 12.368], [6.155, 7.116, 12.297], [3.804, 6.419, 7.47], [4.608, 0.813, 9.104], [3.669, 5.198, 17.829], [4.491, 2.999, 11.072], [8.884, 2.026, 6.14], [8.414, 7.812, 9.007], [9.402, 3.874, 8.049], [4.685, 5.792, 8.661], [0.396, 0.261, 6.015], [1.69, 3.507, 10.513], [0.598, 2.498, 15.512], [2.661, 4.949, 5.58], [9.754, 5.168, 8.954], [0.123, 4.007, 5.782], [10.463, 7.694, 12.63], [5.22, 4.192, 11.927], [2.29, 3.02, 13.155], [7.822, 7.174, 10.4], [7.172, 8.71, 6.463], [10.162, 6.153, 13.001], [10.418, 2.649, 12.297], [8.358, 9.813, 6.094], [4.127, 9.036, 5.969], [3.829, 6.07, 5.887], [2.122, 2.226, 5.587], [4.805, 6.921, 11.47], [4.816, 1.483, 10.596], [5.762, 9.239, 5.797], [9.722, 8.766, 9.234], [6.602, 1.601, 18.422], [5.468, 9.97, 14.727], [10.116, 5.029, 16.729], [3.928, 9.413, 21.175], [0.426, 5.532, 22.655], [2.175, 1.577, 22.278], [0.844, 9.123, 13.653], [7.423, 4.169, 21.185], [5.691, 9.928, 18.226], [2.176, 6.829, 22.283], [9.166, 5.58, 20.703], [7.428, 7.977, 22.71], [9.163, 0.329, 20.692], [0.425, 7.975, 22.706], [4.034, 0.818, 17.803], [0.425, 4.166, 21.18], [7.596, 9.614, 19.078], [1.236, 1.471, 17.99], [9.315, 2.897, 17.888], [5.678, 8.299, 20.894], [5.118, 5.19, 17.013], [2.174, 5.578, 20.7], [6.431, 9.823, 12.578], [8.551, 1.294, 18.675], [7.423, 2.724, 22.708], [7.425, 9.415, 21.175], [9.172, 3.053, 20.891], [9.224, 5.101, 18.574], [9.174, 8.299, 20.891], [0.424, 9.414, 21.177], [7.42, 0.282, 22.649], [0.493, 4.256, 19.129], [9.33, 8.597, 18.302], [0.19, 6.932, 18.468], [9.171, 1.579, 22.277], [5.674, 3.053, 20.894], [2.456, 1.871, 14.778], [5.677, 5.581, 20.702], [3.9, 3.856, 18.779], [0.447, 9.498, 19.156], [1.022, 3.317, 17.308], [3.061, 2.907, 16.368], [3.927, 0.279, 22.648], [2.177, 3.05, 20.888], [0.426, 2.722, 22.701], [4.973, 2.521, 17.517], [5.672, 0.33, 20.69], [3.926, 7.974, 22.706], [2.013, 8.587, 17.319], [2.176, 8.3, 20.891], [7.299, 4.545, 19.037], [5.677, 6.828, 22.288], [7.699, 5.638, 15.721], [0.709, 6.857, 16.408], [5.673, 1.575, 22.278], [10.23, 5.987, 14.62], [3.972, 9.053, 15.34], [0.417, 0.282, 22.648], [6.094, 6.276, 18.64], [2.219, 5.362, 17.123], [2.241, 10.345, 18.469], [9.241, 0.054, 17.316], [4.432, 1.291, 14.308], [5.871, 2.877, 15.8], [7.422, 5.532, 22.665], [9.174, 6.83, 22.287], [3.922, 2.722, 22.708], [3.926, 4.166, 21.182], [2.172, 0.327, 20.695], [1.675, 7.85, 14.944], [3.925, 5.532, 22.657], [3.907, 9.288, 19.146], [6.014, 7.992, 17.58], [8.086, 6.893, 18.43], [1.689, 10.445, 15.31], [3.942, 6.478, 18.785], [6.122, 4.728, 15.259], [2.113, 7.188, 19.125], [6.692, 8.304, 13.031], [2.525, 8.975, 15.814], [10.204, 0.304, 13.664], [5.535, 3.771, 13.481], [7.481, 7.559, 16.078], [9.52, 8.041, 16.368], [9.146, 5.335, 15.525], [6.236, 10.471, 16.411], [10.371, 0.727, 15.858], [5.31, 2.543, 14.415]]}, "structure_after_r2SCAN": {"cell_angstrom": [10.5, 10.5, 28.0], "elements": "O O Si O O O O Si O O O Si O O O Si O Si Si O O O O O O O Si O Si Si O O O Si O O Si O Si O Si O O O O Si O O Si O Si O O O O Si O O Si O O Si Si O O Si Si O Si Si O O O Hf O Hf O Hf Hf Hf Hf Hf O O O O O Hf O O O O O O O Hf O Hf O Hf O Hf O O Hf O Hf O Hf O O O Hf O O O O Hf O O O O O Hf O Hf Hf O O O Hf O Hf O O O O Hf O Hf O O O O O O O O Mg Mg Be Be O O Mg O Be O Mg Be", "tags": "0111011001111001111101001101100101010000011001100000110001111011000011011112221212222212111212112221222111221211112221221212112112111111222221211111111111111111", "positions_angstrom": [[8.967, 6.445, 8.333], [7.97, 10.092, 10.316], [1.281, 3.576, 12.054], [4.99, 6.851, 9.845], [9.405, 0.626, 8.219], [8.664, 5.855, 12.646], [9.099, 4.885, 10.39], [9.169, 3.607, 6.464], [5.308, 5.463, 5.505], [4.223, 5.48, 11.947], [7.04, 8.422, 14.434], [7.936, 5.728, 11.181], [3.864, 8.187, 11.818], [7.286, 8.563, 8.097], [1.901, 3.538, 7.746], [9.891, 1.145, 12.294], [6.4, 1.475, 10.843], [2.036, 4.339, 9.146], [9.428, 10.297, 9.619], [2.769, 9.525, 9.83], [4.008, 9.13, 7.586], [3.616, 4.724, 9.258], [6.119, 5.39, 7.938], [0.86, 5.498, 9.006], [4.116, 0.426, 11.578], [8.288, 1.214, 12.425], [3.455, 10.267, 8.581], [6.632, 4.736, 11.172], [3.224, 9.592, 11.371], [6.698, 5.622, 6.386], [3.082, 10.198, 5.424], [10.294, 0.445, 10.85], [2.336, 0.606, 7.757], [7.256, 0.34, 11.545], [7.866, 4.524, 6.039], [0.801, 5.107, 12.313], [9.377, 0.523, 6.592], [7.292, 7.122, 6.03], [1.704, 3.716, 6.143], [3.676, 7.601, 5.29], [1.979, 0.696, 6.162], [1.992, 9.882, 12.333], [6.176, 7.107, 12.293], [3.804, 6.419, 7.47], [4.608, 0.813, 9.104], [4.018, 5.254, 17.768], [4.531, 3.012, 11.07], [8.884, 2.026, 6.14], [8.414, 7.812, 9.007], [9.402, 3.874, 8.049], [4.685, 5.792, 8.661], [0.396, 0.261, 6.015], [1.704, 3.464, 10.478], [0.886, 2.534, 15.497], [2.661, 4.949, 5.58], [9.754, 5.168, 8.954], [0.123, 4.007, 5.782], [10.55, 7.697, 12.551], [5.259, 4.214, 11.913], [2.401, 3.018, 13.086], [7.857, 7.191, 10.42], [7.172, 8.71, 6.463], [10.246, 6.16, 12.948], [10.488, 2.618, 12.316], [8.358, 9.813, 6.094], [4.127, 9.036, 5.969], [3.829, 6.07, 5.887], [2.122, 2.226, 5.587], [4.821, 6.925, 11.467], [4.831, 1.491, 10.591], [5.762, 9.239, 5.797], [9.735, 8.756, 9.22], [6.941, 1.65, 18.313], [5.732, 10.017, 14.656], [10.46, 5.097, 16.67], [4.305, 9.476, 21.108], [0.804, 5.594, 22.588], [2.552, 1.639, 22.211], [0.892, 9.097, 13.64], [7.801, 4.232, 21.118], [6.053, 9.979, 18.128], [2.554, 6.891, 22.216], [9.543, 5.642, 20.636], [7.805, 8.04, 22.643], [9.541, 0.391, 20.625], [0.803, 8.037, 22.639], [4.4, 0.853, 17.673], [0.803, 4.228, 21.113], [7.952, 9.681, 19.009], [1.667, 1.572, 18.015], [9.675, 2.954, 17.84], [6.056, 8.361, 20.827], [5.451, 5.211, 16.943], [2.552, 5.641, 20.633], [6.48, 9.807, 12.504], [8.89, 1.371, 18.624], [7.8, 2.787, 22.64], [7.802, 9.478, 21.108], [9.55, 3.115, 20.824], [9.584, 5.168, 18.517], [9.552, 8.361, 20.824], [0.802, 9.477, 21.11], [7.797, 0.345, 22.582], [0.857, 4.326, 19.066], [9.686, 8.661, 18.246], [0.548, 6.996, 18.396], [9.549, 1.641, 22.21], [6.051, 3.115, 20.827], [2.703, 1.894, 14.707], [6.054, 5.644, 20.634], [4.222, 3.903, 18.709], [0.823, 9.545, 19.092], [1.384, 3.361, 17.269], [3.377, 2.96, 16.261], [4.304, 0.342, 22.581], [2.554, 3.112, 20.821], [0.803, 2.785, 22.634], [5.301, 2.574, 17.425], [6.05, 0.392, 20.623], [4.303, 8.036, 22.638], [2.32, 8.634, 17.209], [2.553, 8.362, 20.824], [7.66, 4.589, 18.97], [6.054, 6.891, 22.221], [7.981, 5.69, 15.782], [1.049, 6.912, 16.346], [6.051, 1.638, 22.211], [10.418, 6.057, 14.558], [4.227, 9.134, 15.28], [0.795, 0.344, 22.581], [6.469, 6.312, 18.561], [2.568, 5.441, 17.065], [2.603, 10.39, 18.38], [9.611, 0.134, 17.289], [4.69, 1.336, 14.253], [6.216, 2.901, 15.711], [7.8, 5.595, 22.598], [9.552, 6.892, 22.22], [4.3, 2.784, 22.64], [4.303, 4.228, 21.115], [2.55, 0.389, 20.628], [1.936, 7.907, 14.828], [4.303, 5.594, 22.59], [4.266, 9.35, 19.071], [6.382, 8.031, 17.512], [8.45, 6.962, 18.436], [1.896, 10.495, 15.218], [4.312, 6.524, 18.728], [6.424, 4.777, 15.187], [2.478, 7.241, 19.052], [6.787, 8.296, 12.957], [2.762, 9.052, 15.686], [10.246, 0.295, 13.667], [5.651, 3.833, 13.456], [7.792, 7.647, 15.987], [9.843, 8.112, 16.301], [9.426, 5.399, 15.535], [6.606, 10.472, 16.307], [10.548, 0.802, 15.71], [5.554, 2.589, 14.372]]}, "run_times": ["melt and quench of 2 cells with the learned potential PET-MAD, 64 runs (160 atoms): 2,148 to 7,943 s each on 4 vCPUs (AMD EPYC, Intel Xeon).", "r²SCAN relaxation, 126 runs (160 atoms): 101 to 791 s each on 16 vCPUs (AMD EPYC, Intel Xeon).", "HSE06 single point, 4 runs (160 atoms): 426 to 880 s each on 16 vCPUs (AMD EPYC, Intel Xeon)."]}